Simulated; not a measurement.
{"formula": "TiV5Pd2", "space_group": "P-4m2", "property": "relaxed structure and formation energy", "method": {"name": "r²SCAN", "program": "dft", "known_error": "On magnetic metals in our tests, it missed measured formation enthalpies by 0.08 eV per atom and volumes by 2% on average. Its competing phases and elements may have used any of our builds. Put on one zero, their energies agreed within 0.13 meV per atom in nine of ten, but about one magnetic run in fifty ended in another state."}, "notes": ["A learned potential took the relaxation's first steps, and DFT finished it. No distortion of lower symmetry was looked for, except any that an order of spins or orbitals brings, so the crystal may be unstable against one.", "The hull is built from a list of measured and predicted phases of these elements, in the same method. Most of those were relaxed by a learned potential and then loosely by DFT, which in a few left the potential's cell as it was.", "In our tests the cohesive energies of 22 transition metals missed by 0.4 eV per atom on average, and a compound carries its elements' errors in proportion.", "The states at the Fermi level are averaged over about 0.1 eV.", "A label such as V1 counts that element's sites, in the structure's order.", "The formation energy is relative to ω-Ti (lower in r²SCAN than its usual form), bcc V and fcc Pd (ferromagnetic in r²SCAN, unlike the real metal; the moments lower that metal by about 10 meV per Pd atom).", "Our list of phases has no other structure of this formula, so none was compared.", "r²SCAN can give a metal moments that are too large, or that the real one lacks, and can choose the wrong order."], "structure": {"cell": {"a": 4.833, "c": 4.85}, "sites": [["Ti", "1a", 0, 0, 0], ["V", "1d", 0, 0, 0.5], ["V", "4k", 0.2496, 0.5, 0.2557], ["Pd", "2g", 0, 0.5, 0.7528]], "relaxed_in": "r²SCAN", "before_relaxation": {"source": "a calculated one from the Open Quantum Materials Database", "space_group": "P-4m2", "cell": {"a": 4.814, "c": 4.839}, "sites": [["Ti", "1a", 0, 0, 0], ["V", "1d", 0, 0, 0.5], ["V", "4k", 0.2505, 0.5, 0.2581], ["Pd", "2g", 0, 0.5, 0.7569]]}}, "values": {"formation_energy_eV_per_atom": -0.192, "energy_above_hull_meV_per_atom": 59, "cohesive_energy_eV_per_atom": 4.72, "band_gap_eV": 0.0, "states_at_fermi_level_per_eV_per_atom": 0.97, "unenhanced_sommerfeld_coefficient_mJ_per_K2_per_mol_of_atoms": 2.28, "density_g_per_cm3": 7.55, "volume_Å3_per_atom": 14.16, "magnetic_order": "antiferromagnetic", "kind_of_order_is_decided_in_this_method": true, "net_moment_μB_per_formula_unit": 0.0, "dimensions_of_bonding": 3, "is_polar": false, "nearest_neighbours_Å": {"V–V": 2.41, "Ti–V": 2.43, "V–Pd": 2.7}, "neighbours": {"Ti": "10 V (2 at 2.43 and 8 at 2.97 Å) and 4 Pd at 2.70 Å", "V1": "2 Ti at 2.43 Å (180° apart), 4 Pd at 2.71 Å and 8 V at 2.95 Å", "V2": "8 V (2 at 2.41 to 2.42 and 6 at 2.92 to 3.01 Å), 4 Pd (3 at 2.70 and 1 at 2.72 Å) and 2 Ti at 2.97 Å", "Pd": "10 V (6 at 2.70, 2 at 2.71 and 2 at 2.72 Å) and 2 Ti at 2.70 Å [icosahedron]"}, "lowest_mixture_of_other_formulas": [{"formula": "V13Pd", "space_group": "P-1", "share_of_atoms": 0.667, "formation_energy_eV_per_atom": -0.068, "structure_is_from": "our own calculations"}, {"formula": "Ti3Pd5", "space_group": "P4/mmm", "share_of_atoms": 0.32, "formation_energy_eV_per_atom": -0.63, "structure_is_from": "the Materials Project"}, {"formula": "Ti2V2Pd", "space_group": "I4/mmm", "share_of_atoms": 0.013, "formation_energy_eV_per_atom": -0.288, "structure_is_by_analogy": true}], "energy_above_that_mixture_meV_per_atom": 59}, "run_times": {"relaxation_and_ground_state": ["The learned potential PET-OMat, first guess at the structure, which DFT may not use (8 atoms): 7 s on 4 vCPUs (Intel Xeon).", "r²SCAN single point, 13 runs: from 11 s (8 atoms, 392 k-points, light settings) to 46 s (8 atoms, 700 k-points, spin-polarised) on 4 vCPUs (AMD EPYC), summing to 6.0 min.", "r²SCAN single point, 12 runs (spin-polarised): from 14 s (8 atoms, 392 k-points, light settings) to 55 s (16 atoms, 200 k-points, light settings) on 16 vCPUs (AMD EPYC), summing to 6.0 min.", "r²SCAN relaxation, 4 runs (8 atoms, 320 k-points, spin-polarised): from 15 s (5 steps) to 32 s (6 steps) on 16 vCPUs (AMD EPYC), summing to 90 s.", "r²SCAN single point with band energies (8 atoms, 700 k-points, bands at 497 k-points, spin-polarised): 60 s on 16 vCPUs (AMD EPYC).", "Together these used 2.7 vCPU-hours."]}}